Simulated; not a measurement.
{"formula": "NaAgCO3", "space_group": "C2/c", "property": "refractive index and optical absorption", "method": {"name": "r²SCAN by independent particles, moved to HSE06's gap, without excitons, local fields, phonons or spin–orbit coupling", "program": "dft", "known_error": "In our tests on 54 crystals with direct gaps over 1.2 eV, it missed the refractive index measured below the gap by 3% on average, while Abbe numbers were about a quarter too high, and absorption near the edge was often only half the measured."}, "notes": ["The onsets share the error of HSE06's gap. In our tests on 80 compounds of Cu or Ag, HSE06 missed the measured gap by 0.35 eV on average, and was usually too narrow.", "The remaining notes are on the crystal's structure and ground state.", "r²SCAN puts Cu's and Ag's filled d levels too high, so such a compound's gap is typically 0.8 to 1.5 eV too narrow, and can close."], "values": {"refractive_index_at_long_wavelengths": 1.85, "electronic_permittivity": 3.44, "refractive_index_at_589_nm": 1.91, "refractive_index_at_589_nm_by_polarisation": {"along b": 1.88, "at 29° from c": 1.91, "at 42° from a": 1.94}, "birefringence_at_long_wavelengths": 0.07, "birefringence_at_589_nm": 0.065, "abbe_number": 21, "onset_of_direct_absorption_at_1_per_μm_eV": 4.19, "onset_above_band_gap_eV": 0.67, "onset_of_direct_absorption_at_10_per_μm_eV": 4.7, "direct_absorption_at_589_nm_per_μm": 0, "efficiency_of_an_ideal_solar_cell_0.5_μm_thick_by_direct_absorption_percent": 0.1}, "structure": {"cell": {"a": 20.205, "b": 5.99, "c": 5.187, "beta": 103.23}, "sites": [["Na", "8f", 0.1879, 0.21, 0.1773], ["Ag", "4e", 0, 0.1451, 0.25], ["Ag", "4e", 0, 0.6383, 0.25], ["C", "8f", 0.1357, 0.236, 0.64], ["O", "8f", 0.1036, 0.1429, 0.4216], ["O", "8f", 0.106, 0.3525, 0.7897], ["O", "8f", 0.1998, 0.2068, 0.709]], "relaxed_in": "r²SCAN", "starting_structure": "a guess, made by putting other elements into another crystal's structure, and relaxing or resizing it with learned potentials"}, "ground_state": {"method": "r²SCAN", "program": "dft", "energy_above_hull_meV_per_atom": 7, "magnetic_order": "none"}, "notes_on_the_results": {"notes": ["Every transition is moved up by 1.10 eV, which makes the least direct gap 3.52 eV, as in HSE06. That is also its band gap.", "The transition across r²SCAN's least direct gap, at Γ, is forbidden or nearly so: its Kane energy 2|p|²/m is under 0.01 eV. The first transition at that point whose mean Kane energy is 1 eV or more lies 1.20 eV higher.", "Direct absorption that is under 1 per μm, but can still matter in a thick piece, begins at the least direct gap of 3.52 eV.", "Some polarisation reaches 1 per μm at 3.84 eV, and at 4.64 eV all of them do, a spread of 0.79 eV. The first polarisation lies nearly perpendicular to the bc plane and the last along b, 90° apart.", "Up to 11 eV, the mean ε₂, smoothed by 0.1 eV, has peaks of 5.2 at 5.0 eV, 4.4 at 5.8 eV, 3.2 at 6.7 eV and 3.7 at 8.8 eV.", "The remaining notes are on the crystal's structure and ground state.", "The crystal's relaxation began in space group P1 with 24 atoms in the primitive cell, and ended within 0.03 Å of the higher symmetry of space group C2/c.", "The crystal lies 7 meV per atom above another structure of this formula, one from our own calculations in space group P2_1/c."]}, "run_times": {"this_property": ["HSE06 single point with band energies (24 atoms, 36 k-points, bands at 6 k-points): 36 s on 16 vCPUs (Intel Xeon).", "r²SCAN single point with independent-particle optics (24 atoms, 60 k-points, 168 bands, k·p interpolation between the k-points): 32 s on 16 vCPUs (Intel Xeon).", "r²SCAN single point with independent-particle optics (24 atoms, 60 k-points, 1 k-point for the optics, 34 empty bands): 11 s on 16 vCPUs (Intel Xeon).", "Together these used 21 vCPU-minutes."]}}